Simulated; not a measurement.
{"material": "Sn₄As₃ on ZnO(000-1)", "family": "contacts to zinc oxide and gallium oxide", "design": {"semiconductor": "ZnO", "face": "(000-1)", "contact": "Sn4As3"}, "name": "Sn₄As₃ on ZnO(000-1)", "semiconductor": "ZnO", "semiconductor_face": "(000-1)", "contact": "Sn4As3", "contact_structure": "relaxed from COD 1010003", "contact_space_group": "R-3m", "spin": "none, so any magnetic order is left out", "terminating_element": null, "segregated_element": null, "method": "Periodic cells of alternating semiconductor and contact, each with two interfaces and its own orientation of the contact, which takes the strain. The learned potential PET-MAD chose each cell's endings and arrangement. Our DFT code then relaxed all but the semiconductor's middle in r²SCAN (PAW, 480 eV). A barrier joins r²SCAN's Fermi level to the bulk's HSE06 band edges through the electrostatic potential in that middle, with spin–orbit coupling in the valence edge. It is the named face's, and the interface energy is the mean of that face's and the opposite one's. The interface energy is against the bulk semiconductor and the strained contact, whose strain energy is the learned potential's, at the chemical potentials given, which are in the middle of any range that is left free, and against the pure element for any added atoms. That with no reservoir has each cell at the potentials that favour it least, of those that the two crystals allow. A relaxation has settled once its forces are under 0.12 eV/Å and the next step promises under 0.03 eV, or once they are under 0.35 eV/Å and two steps have gained under 0.03 eV.", "check_against_measurements": {"summary": "This method failed its comparison with measurements on such contacts. Against published electron barriers of 28 contacts on ZnO and β-Ga₂O₃, it was 0.57 eV off (root mean square), and 0.28 eV too low on average. The difference between two contacts was 0.75 eV off, which is worse than the 0.25 eV of predicting none, as it makes barriers vary with the metal far more than measured ones do. Compounds and interface energies are unchecked. That comparison came before the search was made to favour stoichiometric faces, and a rerun of most of its cases was still worse than predicting none. The calculated gaps of ZnO and β-Ga₂O₃ are only 2.50 and 4.19 eV, against a measured 3.35 (as quoted in Allen's thesis, University of Canterbury, 2008) and 4.88 (as quoted by Mock et al., Physical Review B 96, 245205, 2017), so hole barriers are probably too low. So these values are this method's, and aren't known to be a real contact's.", "properties": {}}, "notes": ["with one cell, the barrier is that of the arrangement found, and another search could give a different one", "on this polar face the barrier is rough, as the potential's slope in the semiconductor's middle is followed in a straight line to the face", "arsenic's chemical potential is against its layers as r²SCAN relaxed them, which lie much further apart than in grey arsenic", "every interface is clean and at 0 K; the search lets the outer 3 to 4 Å of each crystal mix, which for a reactive metal can take up most or all of the contact, as that may be only 11 Å thick", "the search is short and can miss the lowest arrangement, and the barriers have no image lowering or band bending", "the k-mesh is shifted to leave out the zone's centre, so states at a band's very edge aren't sampled; a negative barrier means that the Fermi level lies in the band, and its size is rough", "VASP supplied the band edges' small steps from the k-mesh to the true extrema, and the spin–orbit shift", "in choosing the cells, any more or less O than a stoichiometric face has was priced at whichever end of the semiconductor's range of chemical potentials favours it least", "the search could add or remove outer atoms, so the element that meets the contact needn't be the one that usually ends this face"], "caution": "Some of these results are doubtful; see the notes after them.", "electron_barrier_eV": 0.21, "hole_barrier_eV": 2.29, "hse06_band_gap_eV": 2.5, "interface_energy_J_per_m2": 1.03, "interface_energy_with_no_reservoir_J_per_m2": 1.12, "values_are": "means over the cells", "cells_without_a_result": 0, "barrier_standard_error_eV": 0.27, "barrier_standard_error_is": "from the 0.27 eV by which such a contact's cells usually scatter", "chemical_potentials_against_the_elements_eV": {"Zn": -1.64, "O": -1.64, "Sn": -0.11, "As": -0.14}, "cells": [{"contact_face": "(0001)", "contact_strains_percent": [4.2, 4.2], "area_angstrom2": 63.6, "formula": "As18O63Sn31Zn63", "electron_barrier_eV": 0.21, "hole_barrier_eV": 2.29, "interface_energy_J_per_m2": 1.03, "rough_electron_barrier_at_the_opposite_face_eV": -0.15, "k_mesh": [4, 4, 1], "largest_force_eV_per_angstrom": 0.065, "relaxation_settled": true, "thickest_mixed_layer_angstrom": 0.0, "contact_atoms": 49, "contact_atoms_over_3.6_angstrom_from_the_semiconductors": 37, "structure_from_the_learned_potential": {"lattice_angstrom": [[6.478, 5.61, 0.0], [-8.097, 2.805, 0.0], [-0.404, 3.514, 45.246]], "species": ["As", "As", "Sn", "Sn", "Sn", "Sn", "Sn", "Sn", "As", "Zn", "O", "O", "Zn", "Zn", "O", "Zn", "O", "O", "O", "Zn", "Zn", "Zn", "O", "O", "Zn", "O", "Zn", "Zn", "O", "Zn", "O", "O", "Zn", "O", "O", "Zn", "Zn", "Zn", "Zn", "Zn", "Zn", "Zn", "Zn", "Zn", "O", "O", "O", "O", "O", "O", "O", "Zn", "Zn", "Zn", "Zn", "Zn", "Zn", "Zn", "O", "O", "O", "O", "O", "O", "O", "Zn", "Zn", "Zn", "Zn", "Zn", "Zn", "Zn", "O", "O", "O", "O", "O", "O", "O", "Zn", "Zn", "Zn", "Zn", "Zn", "Zn", "Zn", "O", "O", "O", "O", "O", "O", "O", "Zn", "Zn", "Zn", "Zn", "Zn", "Zn", "Zn", "O", "O", "O", "O", "O", "O", "O", "Zn", "Zn", "Zn", "Zn", "Zn", "Zn", "Zn", "O", "O", "O", "O", "O", "O", "O", "Zn", "Zn", "Zn", "Zn", "Zn", "Zn", "Zn", "O", "O", "O", "O", "O", "O", "O", "Sn", "Sn", "Sn", "Sn", "Sn", "As", "As", "As", "Sn", "Sn", "Sn", "Sn", "Sn", "Sn", "Sn", "Sn", "As", "As", "As", "As", "Sn", "Sn", "Sn", "Sn", "As", "As", "As", "As", "Sn", "Sn", "Sn", "Sn", "As", "As", "As", "As", "Sn", "Sn", "Sn", "Sn"], "cartesian_positions_angstrom": [[-2.611, 4.077, -15.645], [1.798, 1.277, -15.139], [4.333, 5.247, -15.262], [1.216, 5.898, -14.59], [-1.619, 2.241, -13.938], [-3.148, 5.771, -13.588], [-7.384, 2.169, -13.475], [1.117, 3.172, -13.419], [-3.857, 1.606, -12.686], [3.204, 5.679, -10.858], [-0.006, 3.718, -10.104], [-6.416, 3.77, -10.152], [-4.844, 2.783, -10.773], [-3.253, 5.632, -10.835], [3.239, 3.81, -10.209], [-1.643, 2.773, -10.552], [-1.542, 0.889, -10.162], [-1.661, 6.57, -10.119], [-3.231, 3.788, -10.119], [1.639, 2.814, -10.849], [-1.538, 8.422, -10.894], [-0.016, 5.621, -10.328], [1.592, 6.544, -9.943], [1.646, 2.815, -7.534], [3.235, 3.766, -8.194], [-1.636, 2.787, -7.549], [-1.603, 0.902, -8.146], [-3.253, 3.766, -8.105], [-8.069, 2.828, -7.519], [1.64, 6.562, -7.98], [-0.032, 5.604, -7.521], [-3.262, 5.634, -7.527], [-1.655, 6.577, -8.092], [-4.855, 2.838, -7.483], [3.27, 5.601, -7.499], [-6.457, 3.75, -8.154], [0.007, 3.712, -8.059], [-4.858, 2.82, -5.493], [-3.246, 5.618, -5.528], [-1.624, 2.799, -5.535], [-0.013, 5.609, -5.509], [0.007, 0.011, -5.522], [1.629, 2.807, -5.533], [3.251, 5.602, -5.506], [-6.478, 3.751, -4.912], [3.236, 3.738, -4.911], [-3.228, 3.749, -4.92], [-1.626, 6.554, -4.922], [-1.614, 0.94, -4.917], [-0.001, 3.735, -4.931], [1.618, 6.544, -4.927], [-6.478, 3.74, -2.929], [3.239, 3.74, -2.929], [-3.239, 3.74, -2.929], [-1.619, 6.545, -2.929], [-1.619, 0.935, -2.929], [0.0, 3.74, -2.929], [1.619, 6.545, -2.929], [-4.858, 2.805, -2.296], [-3.239, 5.61, -2.296], [-1.619, 2.805, -2.296], [0.0, 5.61, -2.296], [0.0, 0.0, -2.296], [1.619, 2.805, -2.296], [3.239, 5.61, -2.296], [-4.858, 2.805, -0.316], [-3.239, 5.61, -0.316], [-1.619, 2.805, -0.316], [0.0, 5.61, -0.316], [0.0, 0.0, -0.316], [1.619, 2.805, -0.316], [3.239, 5.61, -0.316], [-6.478, 3.74, 0.316], [3.239, 3.74, 0.316], [-3.239, 3.74, 0.316], [-1.619, 6.545, 0.316], [-1.619, 0.935, 0.316], [0.0, 3.74, 0.316], [1.619, 6.545, 0.316], [-6.478, 3.74, 2.296], [3.239, 3.74, 2.296], [-3.239, 3.74, 2.296], [-1.619, 6.545, 2.296], [-1.619, 0.935, 2.296], [0.0, 3.74, 2.296], [1.619, 6.545, 2.296], [-4.858, 2.805, 2.929], [-3.239, 5.61, 2.929], [-1.619, 2.805, 2.929], [0.0, 5.61, 2.929], [0.0, 0.0, 2.929], [1.619, 2.805, 2.929], [3.239, 5.61, 2.929], [-4.863, 2.805, 4.899], [-3.247, 5.602, 4.897], [-1.623, 2.8, 4.894], [0.007, 5.606, 4.907], [0.005, 0.01, 4.898], [1.622, 2.797, 4.894], [3.242, 5.604, 4.901], [-6.474, 3.743, 5.568], [3.233, 3.734, 5.55], [-3.238, 3.734, 5.548], [-1.627, 6.549, 5.506], [-1.618, 0.936, 5.549], [0.001, 3.726, 5.532], [1.629, 6.549, 5.536], [-3.239, 3.714, 7.511], [0.006, 3.706, 7.492], [-1.648, 6.554, 7.462], [-1.618, 0.931, 7.514], [3.223, 3.724, 7.516], [-6.466, 3.75, 7.541], [1.65, 6.565, 7.507], [-0.007, 5.604, 8.004], [3.253, 5.591, 8.15], [-3.245, 5.59, 8.131], [0.005, -0.001, 8.149], [-4.857, 2.818, 8.201], [-1.611, 2.8, 8.192], [1.613, 2.812, 8.237], [0.002, 5.705, 9.931], [-3.16, 5.539, 10.079], [-1.658, 8.321, 10.106], [3.2, 5.601, 10.127], [-1.589, 2.795, 10.154], [-4.874, 2.746, 10.193], [1.611, 2.86, 10.21], [1.594, 6.49, 10.644], [-1.599, 6.489, 10.708], [-1.627, 0.912, 10.782], [3.315, 3.696, 10.831], [-0.013, 3.842, 10.824], [-3.237, 3.691, 10.857], [-6.529, 3.76, 10.827], [-0.227, 4.935, 12.706], [3.98, 3.664, 12.866], [-6.981, 3.639, 12.892], [-1.743, 0.877, 12.993], [-3.028, 3.648, 13.043], [1.349, 7.527, 13.562], [1.595, 3.25, 13.911], [-1.689, 6.944, 16.167], [0.917, 7.921, 16.177], [4.991, 6.502, 16.042], [-2.59, 4.351, 16.239], [1.233, 2.261, 16.424], [2.674, 6.268, 18.237], [-1.499, 7.48, 18.775], [-0.709, 3.448, 18.457], [-4.587, 4.83, 18.478], [0.225, 5.631, 19.799], [4.159, 4.266, 19.858], [-3.116, 2.77, 19.812], [0.965, 1.437, 19.799], [-2.134, 5.51, 21.715], [1.845, 4.05, 21.792], [1.124, 8.262, 21.709], [5.053, 6.909, 21.743], [-4.616, 4.885, 23.129], [-0.637, 3.508, 23.165], [-1.378, 7.724, 23.151], [2.637, 6.259, 23.189], [0.315, 6.289, 24.974], [4.449, 4.727, 24.876], [-2.869, 3.473, 25.014], [1.184, 1.985, 24.822], [-2.061, 5.558, 26.594], [1.947, 4.136, 26.482], [1.081, 8.417, 26.573], [5.025, 6.947, 26.33], [-4.412, 5.511, 28.173], [-0.31, 3.894, 28.128], [-1.157, 9.088, 28.221], [2.778, 6.633, 27.97]]}, "structure_relaxed_in_r2scan": {"lattice_angstrom": [[6.478, 5.61, 0.0], [-8.097, 2.805, 0.0], [-0.77, 3.47, 45.288]], "species": ["As", "As", "Sn", "Sn", "Sn", "Sn", "Sn", "Sn", "As", "Zn", "O", "O", "Zn", "Zn", "O", "Zn", "O", "O", "O", "Zn", "Zn", "Zn", "O", "O", "Zn", "O", "Zn", "Zn", "O", "Zn", "O", "O", "Zn", "O", "O", "Zn", "Zn", "Zn", "Zn", "Zn", "Zn", "Zn", "Zn", "Zn", "O", "O", "O", "O", "O", "O", "O", "Zn", "Zn", "Zn", "Zn", "Zn", "Zn", "Zn", "O", "O", "O", "O", "O", "O", "O", "Zn", "Zn", "Zn", "Zn", "Zn", "Zn", "Zn", "O", "O", "O", "O", "O", "O", "O", "Zn", "Zn", "Zn", "Zn", "Zn", "Zn", "Zn", "O", "O", "O", "O", "O", "O", "O", "Zn", "Zn", "Zn", "Zn", "Zn", "Zn", "Zn", "O", "O", "O", "O", "O", "O", "O", "Zn", "Zn", "Zn", "Zn", "Zn", "Zn", "Zn", "O", "O", "O", "O", "O", "O", "O", "Zn", "Zn", "Zn", "Zn", "Zn", "Zn", "Zn", "O", "O", "O", "O", "O", "O", "O", "Sn", "Sn", "Sn", "Sn", "Sn", "As", "As", "As", "Sn", "Sn", "Sn", "Sn", "Sn", "Sn", "Sn", "Sn", "As", "As", "As", "As", "Sn", "Sn", "Sn", "Sn", "As", "As", "As", "As", "Sn", "Sn", "Sn", "Sn", "As", "As", "As", "As", "Sn", "Sn", "Sn", "Sn"], "cartesian_positions_angstrom": [[-2.64, 3.917, -15.626], [2.065, 1.841, -14.767], [4.878, 5.214, -15.142], [0.912, 6.102, -14.739], [-1.634, 2.208, -13.851], [-3.684, 5.44, -13.646], [-7.228, 2.503, -13.487], [0.848, 3.609, -13.232], [-3.894, 1.43, -12.771], [3.212, 5.627, -10.855], [-0.062, 3.694, -10.031], [-6.391, 3.767, -10.176], [-4.834, 2.737, -10.85], [-3.272, 5.579, -10.918], [3.258, 3.775, -10.18], [-1.64, 2.739, -10.674], [-1.549, 0.862, -10.176], [-1.677, 6.527, -10.168], [-3.231, 3.737, -10.155], [1.614, 2.845, -10.806], [-1.526, 8.402, -10.906], [-0.014, 5.588, -10.355], [1.593, 6.518, -9.962], [1.639, 2.799, -7.52], [3.239, 3.745, -8.196], [-1.657, 2.764, -7.516], [-1.607, 0.899, -8.183], [-3.25, 3.744, -8.166], [-8.069, 2.812, -7.535], [1.64, 6.552, -8.011], [-0.039, 5.604, -7.515], [-3.256, 5.607, -7.524], [-1.666, 6.561, -8.152], [-4.853, 2.828, -7.486], [3.27, 5.588, -7.495], [-6.45, 3.74, -8.194], [-0.017, 3.697, -8.042], [-4.858, 2.817, -5.514], [-3.243, 5.61, -5.544], [-1.632, 2.791, -5.533], [-0.015, 5.61, -5.523], [0.007, 0.004, -5.551], [1.628, 2.8, -5.538], [3.252, 5.598, -5.52], [-6.482, 3.742, -4.903], [3.239, 3.732, -4.902], [-3.233, 3.745, -4.903], [-1.628, 6.551, -4.911], [-1.61, 0.928, -4.904], [-0.003, 3.732, -4.919], [1.619, 6.54, -4.916], [-6.478, 3.74, -2.929], [3.239, 3.74, -2.929], [-3.239, 3.74, -2.929], [-1.619, 6.545, -2.929], [-1.619, 0.935, -2.929], [0.0, 3.74, -2.929], [1.619, 6.545, -2.929], [-4.858, 2.805, -2.296], [-3.239, 5.61, -2.296], [-1.619, 2.805, -2.296], [0.0, 5.61, -2.296], [0.0, 0.0, -2.296], [1.619, 2.805, -2.296], [3.239, 5.61, -2.296], [-4.858, 2.805, -0.316], [-3.239, 5.61, -0.316], [-1.619, 2.805, -0.316], [0.0, 5.61, -0.316], [0.0, 0.0, -0.316], [1.619, 2.805, -0.316], [3.239, 5.61, -0.316], [-6.478, 3.74, 0.316], [3.239, 3.74, 0.316], [-3.239, 3.74, 0.316], [-1.619, 6.545, 0.316], [-1.619, 0.935, 0.316], [0.0, 3.74, 0.316], [1.619, 6.545, 0.316], [-6.478, 3.74, 2.296], [3.239, 3.74, 2.296], [-3.239, 3.74, 2.296], [-1.619, 6.545, 2.296], [-1.619, 0.935, 2.296], [0.0, 3.74, 2.296], [1.619, 6.545, 2.296], [-4.858, 2.805, 2.929], [-3.239, 5.61, 2.929], [-1.619, 2.805, 2.929], [0.0, 5.61, 2.929], [0.0, 0.0, 2.929], [1.619, 2.805, 2.929], [3.239, 5.61, 2.929], [-4.861, 2.812, 4.909], [-3.244, 5.614, 4.905], [-1.618, 2.812, 4.899], [0.01, 5.618, 4.918], [0.008, 0.02, 4.906], [1.622, 2.808, 4.898], [3.241, 5.616, 4.91], [-6.472, 3.755, 5.556], [3.233, 3.743, 5.537], [-3.234, 3.742, 5.532], [-1.625, 6.559, 5.5], [-1.616, 0.947, 5.534], [0.004, 3.736, 5.527], [1.63, 6.558, 5.538], [-3.23, 3.729, 7.504], [0.011, 3.731, 7.499], [-1.639, 6.575, 7.471], [-1.616, 0.958, 7.509], [3.22, 3.743, 7.513], [-6.464, 3.779, 7.54], [1.647, 6.579, 7.53], [-0.009, 5.62, 8.008], [3.265, 5.607, 8.125], [-3.246, 5.607, 8.097], [0.007, 0.026, 8.121], [-4.854, 2.845, 8.164], [-1.605, 2.822, 8.184], [1.614, 2.835, 8.237], [-0.007, 5.732, 9.957], [-3.164, 5.565, 10.048], [-1.673, 8.369, 10.088], [3.232, 5.64, 10.115], [-1.58, 2.828, 10.156], [-4.868, 2.784, 10.167], [1.607, 2.888, 10.223], [1.615, 6.526, 10.558], [-1.62, 6.534, 10.65], [-1.62, 0.959, 10.774], [3.317, 3.729, 10.803], [-0.007, 3.878, 10.836], [-3.236, 3.724, 10.808], [-6.523, 3.78, 10.793], [-0.224, 4.849, 12.787], [3.974, 3.677, 12.831], [-6.958, 3.556, 12.863], [-1.74, 0.876, 13.061], [-3.04, 3.679, 13.019], [1.39, 7.412, 13.468], [1.624, 3.163, 13.888], [-1.607, 6.978, 16.216], [0.961, 7.914, 16.11], [5.055, 6.48, 16.08], [-2.526, 4.424, 16.253], [1.281, 2.332, 16.498], [2.736, 6.29, 18.18], [-1.484, 7.57, 18.831], [-0.665, 3.579, 18.478], [-4.509, 4.932, 18.446], [0.182, 5.72, 19.864], [4.146, 4.367, 19.82], [-3.152, 2.868, 19.761], [0.878, 1.527, 19.851], [-2.032, 5.57, 21.752], [1.898, 4.164, 21.796], [1.214, 8.381, 21.677], [5.147, 7.027, 21.726], [-4.595, 5.003, 23.148], [-0.577, 3.58, 23.24], [-1.453, 7.848, 23.239], [2.592, 6.389, 23.251], [0.318, 6.23, 24.904], [4.345, 4.703, 24.817], [-2.962, 3.445, 24.876], [1.14, 1.822, 24.836], [-2.177, 5.543, 26.713], [1.853, 4.022, 26.679], [1.257, 8.379, 26.512], [5.18, 6.876, 26.514], [-4.579, 5.185, 28.233], [-0.614, 3.602, 27.864], [-1.313, 8.048, 28.021], [2.702, 6.431, 27.97]]}}], "notes_on_the_results": {"notes": ["at electron barriers under 0.37 eV the Fermi level is inside r²SCAN's own conduction band, whose electrons may hold the barrier up", "the search could add or remove atoms at the chemical potentials given, as if from a reservoir, and the interface energy includes what that gained; had the two crystals been their only source, with pure elements left over, the same cells would give 1.12 J/m², or less if those elements reacted in turn"]}, "run_times": ["structure search with the learned potential PET-MAD (175 atoms): 684 s on 16 vCPUs (AMD EPYC).", "r²SCAN relaxation in our DFT code (175 atoms): 438 s on 16 vCPUs (Intel Xeon).", "r²SCAN single point in our DFT code (175 atoms): 532 s on 60 vCPUs (Intel Xeon)."]}